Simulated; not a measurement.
{"formula": "ZnMnTe2", "space_group": "P-4m2", "property": "infrared spectrum", "method": {"name": "r²SCAN+rVV10, from the harmonic vibrations at Γ and the Born charges, with those charges from Berry phases, and with the electronic permittivity in PBEsol+U (U = 3.9 eV on Mn)", "program": "dft", "known_error": "In our tests of r²SCAN on 200 measured infrared and Raman lines of 41 crystals, half of the frequencies were within 1.6% and nine in ten within 7%, soft ones worst, but no intensity was compared with a measurement; none of those tests was on a magnet."}, "notes": ["By symmetry, the optical modes are A1, seen in Raman spectra alone; and 2B2 + 3E, seen in both Raman and infrared spectra.", "Only a few kinds of bond are examined in naming a mode's motion, so it may also stretch others.", "The lines are at their harmonic, transverse frequencies. Stability away from Γ wasn't calculated. Intensities are areas, averaged over directions and for a mole of the formula as it's written. A relative one has the largest as 100, and is null where symmetry forbids the line. Brackets give the direction of the field that is absorbed. Only the main shares of the kinetic energy are given.", "The values leave out spin–orbit coupling.", "The remaining notes are on the crystal's structure and ground state.", "Without a U, the gap in r²SCAN+rVV10 of a compound with moments on an open d shell can be several times too narrow.", "With spin–orbit coupling a gap in r²SCAN+rVV10 is usually too narrow, so it needn't be nearer the real one than the gap without.", "r²SCAN+rVV10 can choose the wrong magnetic order, or give one to a crystal that really has none."], "caution": "Some of these results are doubtful; see the notes after them.", "values": {"infrared_active_lines": 5, "strongest_line_cm-1": 195, "its_intensity_km_per_mol": 171, "total_intensity_km_per_mol": 523, "highest_polar_longitudinal_frequency_cm-1": 220, "lines": [{"frequency_cm-1": 52, "symmetry": "E (⊥ c)", "relative_intensity": 1, "raman_active": true, "kinetic_energy": "Te 60%, Zn 22%, Mn 18%"}, {"frequency_cm-1": 137, "symmetry": "A1", "relative_intensity": null, "raman_active": true, "kinetic_energy": "Te 100%"}, {"frequency_cm-1": 170, "symmetry": "E (⊥ c)", "relative_intensity": 95, "raman_active": true, "kinetic_energy": "Zn 60%, Te 40%", "motion": "stretches Zn–Te"}, {"frequency_cm-1": 175, "symmetry": "B2 (∥ c)", "relative_intensity": 63, "raman_active": true, "kinetic_energy": "Zn 81%, Te 19%", "motion": "stretches Zn–Te"}, {"frequency_cm-1": 195, "symmetry": "E (⊥ c)", "relative_intensity": 100, "raman_active": true, "kinetic_energy": "Mn 67%, Te 32%", "motion": "stretches Mn–Te"}, {"frequency_cm-1": 204, "symmetry": "B2 (∥ c)", "relative_intensity": 47, "raman_active": true, "kinetic_energy": "Mn 85%", "motion": "stretches Mn–Te"}]}, "structure": {"cell": {"a": 4.34, "c": 6.246}, "sites": [["Zn", "1a", 0, 0, 0], ["Mn", "1c", 0.5, 0.5, 0.5], ["Te", "2g", 0, 0.5, 0.2419]], "relaxed_in": "r²SCAN+rVV10", "starting_structure": "a calculated one from the Materials Project"}, "ground_state": {"method": "r²SCAN+rVV10", "program": "dft", "energy_above_hull_meV_per_atom": 21, "magnetic_order": "antiferromagnetic"}, "notes_on_the_results": {"notes": ["Those differ slightly, which adds to the error of any difference between the runs, and can by itself fail a check.", "HSE06 gave no electronic permittivity. The response to a field didn't converge with the k-points of our usual mesh, and no finer one was run. So PBEsol stood in for HSE06, with a U of 3.9 eV on Mn. In our tests PBEsol+U's value was 8 to 34% above HSE06's in seven magnets, and 81% in one with a narrow gap, so it doesn't compare well with another crystal's in HSE06.", "The second strongest line, at 170 cm⁻¹, is 95% as strong as the strongest, so a small error could make them change places.", "The Born charges, as means over directions and each element's atoms, are 2.09 for Zn, 1.73 for Mn and −1.91 for Te."]}, "run_times": {"this_property": ["r²SCAN+rVV10 finite-difference Γ-point phonons with their ground state (8 atoms, 75 k-points, spin-polarised): 97 s on 16 vCPUs (Intel Xeon).", "r²SCAN+rVV10 single point with Berry-phase polarisation, 2 runs (8 atoms, 5×5×5 k-mesh, spin-polarised): 10 to 19 s each on 4 vCPUs (AMD EPYC).", "r²SCAN+rVV10 single point with Berry-phase polarisation, 6 runs (8 atoms, 5×5×5 k-mesh, spin-polarised): 8 to 29 s each on 16 vCPUs, summing to 95 s.", "HSE06 single point (8 atoms, 16 k-points, spin-polarised): 13 s on 16 vCPUs (Intel Xeon).", "HSE06 DFPT permittivity and Born charges with their ground state (8 atoms, 16 k-points, spin-polarised): 7.3 min on 16 vCPUs (Intel Xeon).", "PBEsol+U single point (8 atoms, 36 k-points, spin-polarised): 13 s on 4 vCPUs (AMD EPYC 7R13).", "PBEsol+U single point (8 atoms, 144 k-points, spin-polarised): 16 s on 4 vCPUs (Intel Xeon).", "PBEsol+U single point with band energies, 2 runs (8 atoms, 144 k-points, spin-polarised): 22 s (bands at 13 k-points) and 41 s (bands at 49 k-points) on 4 vCPUs (Intel Xeon).", "PBEsol+U DFPT permittivity and Born charges with their ground state (8 atoms, 16 k-points, spin-polarised): 97 s on 4 vCPUs (Intel Xeon).", "PBEsol+U DFPT permittivity and Born charges with their ground state (8 atoms, 75 k-points, further k-points of its own for the field's response, spin-polarised): 56 s on 16 vCPUs (Intel Xeon).", "Together these used 3.4 vCPU-hours."]}}